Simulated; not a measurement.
{"formula": "Bi2TeO6", "space_group": "Cmce", "property": "infrared spectrum", "method": {"name": "r²SCAN, from the harmonic vibrations at Γ and the Born charges", "program": "dft", "known_error": "In our tests of r²SCAN on 200 measured infrared and Raman lines of 41 crystals, half of the frequencies were within 1.6% and nine in ten within 7%, soft ones worst, but no intensity was compared with a measurement."}, "notes": ["By symmetry, the optical modes are 6Ag + 6B1g + 4B2g + 8B3g, seen in Raman spectra alone; 9B1u + 7B2u + 6B3u, seen in infrared spectra alone; and 5Au, seen in neither.", "The lines are at their harmonic, transverse frequencies, and a negative one is imaginary. Stability away from Γ wasn't calculated. Only some are described one by one, mostly the strongest. Intensities are areas, averaged over directions and for a mole of the formula as it's written. A relative one has the largest as 100, and is null where symmetry forbids the line. Brackets give the direction of the field that is absorbed. Only the main shares of the kinetic energy are given. A line with no motion named may still stretch bonds.", "The values leave out spin–orbit coupling.", "The remaining notes are on the crystal's structure and ground state.", "A real form can lie above another if it is made at high pressure or temperature. DFT can also misrank two forms, as r²SCAN puts rutile above anatase, and hcp Co above bcc."], "caution": "Some of these results are doubtful; see the notes after them.", "values": {"infrared_active_lines": 22, "strongest_line_cm-1": null, "as_calculated_for_the_unstable_structure": {"strongest_line_cm-1": 246, "its_intensity_km_per_mol": 2295, "total_intensity_km_per_mol": 9380, "highest_polar_longitudinal_frequency_cm-1": 774, "lines": [{"frequency_cm-1": -112, "symmetry": "B1g", "relative_intensity": null, "raman_active": true, "kinetic_energy": "O 100%"}, {"frequency_cm-1": -25, "symmetry": "B3u (∥ a)", "relative_intensity": 12, "raman_active": false, "kinetic_energy": "Te 40%, Bi 31%, O 30%"}, {"frequency_cm-1": 227, "symmetry": "B3u (∥ a)", "relative_intensity": 45, "raman_active": false, "kinetic_energy": "O 77%, Te 23%"}, {"frequency_cm-1": 246, "symmetry": "B1u (∥ c)", "relative_intensity": 100, "raman_active": false, "kinetic_energy": "O 74%, Te 23%"}, {"frequency_cm-1": 323, "symmetry": "B3u (∥ a)", "relative_intensity": 25, "raman_active": false, "kinetic_energy": "O 96%"}, {"frequency_cm-1": 357, "symmetry": "B2u (∥ b)", "relative_intensity": 26, "raman_active": false, "kinetic_energy": "O 76%, Te 24%"}, {"frequency_cm-1": 411, "symmetry": "B2u (∥ b)", "relative_intensity": 24, "raman_active": false, "kinetic_energy": "O 63%, Te 37%"}, {"frequency_cm-1": 654, "symmetry": "B3u (∥ a)", "relative_intensity": 32, "raman_active": false, "kinetic_energy": "O 97%", "motion": "stretches Te–O"}, {"frequency_cm-1": 677, "symmetry": "B1u (∥ c)", "relative_intensity": 33, "raman_active": false, "kinetic_energy": "O 90%", "motion": "stretches Te–O"}, {"frequency_cm-1": 810, "symmetry": "B3g", "relative_intensity": null, "raman_active": true, "kinetic_energy": "O 100%", "motion": "stretches Te–O"}], "all_absorbing_lines_cm-1": [-25, 69, 100, 100, 167, 196, 200, 227, 240, 246, 271, 273, 319, 323, 357, 411, 503, 542, 654, 677, 728, 731], "their_relative_intensities": [12, 9, 11, 0, 1, 2, 23, 45, 6, 100, 13, 1, 0, 25, 26, 24, 20, 0, 32, 33, 24, 3]}}, "structure": {"cell": {"a": 5.387, "b": 16.665, "c": 5.386}, "sites": [["Bi", "8f", 0, 0.1729, 0.4869], ["Te", "4a", 0, 0, 0], ["O", "8e", 0.25, 0.2483, 0.25], ["O", "8e", 0.25, 0.4721, 0.25], ["O", "8f", 0, 0.1094, 0.0778]], "relaxed_in": "r²SCAN", "starting_structure": "a calculated one from the Materials Project"}, "ground_state": {"method": "r²SCAN", "program": "dft", "energy_above_hull_meV_per_atom": 8, "magnetic_order": "none"}, "notes_on_the_results": {"notes": ["No line or strength counts as a value, since the structure is unstable.", "The Born charges, as means over directions and each element's atoms, are 4.63 for Bi, 6.10 for Te and −2.56 for O.", "An imaginary frequency means that in r²SCAN the crystal would distort along that vibration. Moving the atoms along the vibration at 112i cm⁻¹ would lower the space group to P2_1/c.", "The remaining notes are on the crystal's structure and ground state.", "The crystal lies 8 meV per atom above another structure of this formula, one from our own calculations in space group P2_1/c.", "Without spin–orbit coupling, a wide gap in r²SCAN of an oxide of Bi is typically within about 10% of the measured edge of absorption."]}, "run_times": {"this_property": ["r²SCAN DFPT Γ-point phonons, permittivity and Born charges with their ground state (18 atoms, 75 k-points, 144-point k-mesh for the field's response in a reduced basis): 12 min on 16 vCPUs (Intel Xeon)."]}}